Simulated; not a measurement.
{"formula": "TlPdF6", "space_group": "P-1", "property": "refractive index and optical absorption", "method": {"name": "r²SCAN by independent particles, moved to HSE06's gap, without excitons, local fields, phonons or spin–orbit coupling", "program": "dft", "known_error": "We have no test on magnets, and in our tests on 54 other crystals with direct gaps over 1.2 eV, it missed the refractive index measured below the gap by 3% on average."}, "notes": ["Spin–orbit coupling, which is left out, may change the gap and this spectrum.", "The onsets share the error of HSE06's gap. In our one test on a magnet of a 4d or 5d metal HSE06's gap was about 2 eV wider than the measured one, and in 44 magnetic insulators of 3d metals it missed by 0.7 eV on average.", "The remaining notes are on the crystal's structure and ground state.", "r²SCAN can choose the wrong magnetic order, or give one to a crystal that really has none."], "caution": "Some of these results are doubtful; see the notes after them.", "structure": {"cell": {"a": 5.047, "b": 5.141, "c": 5.675, "alpha": 66, "beta": 63.91, "gamma": 62.34}, "sites": [["Tl", "1a", 0, 0, 0], ["Pd", "1h", 0.5, 0.5, 0.5], ["F", "2i", 0.1089, 0.4238, 0.7401], ["F", "2i", 0.2551, 0.9082, 0.2489], ["F", "2i", 0.4367, 0.731, 0.7336]], "relaxed_in": "r²SCAN", "starting_structure": "a calculated one from the Alexandria database"}, "values": {"refractive_index_at_long_wavelengths": 1.84, "electronic_permittivity": 3.38, "refractive_index_at_589_nm": 1.94, "refractive_index_at_589_nm_by_polarisation": {"at 17° from b": 1.86, "at 38° from a": 1.89, "at 24° from c": 2.06}, "birefringence_at_long_wavelengths": 0.128, "birefringence_at_589_nm": 0.193, "abbe_number": null, "onset_of_direct_absorption_at_1_per_μm_eV": 2.71, "onset_above_band_gap_eV": 0.4, "onset_of_direct_absorption_at_10_per_μm_eV": 3.03, "direct_absorption_at_589_nm_per_μm": 0, "efficiency_of_an_ideal_solar_cell_0.5_μm_thick_by_direct_absorption_percent": 9.1}, "ground_state": {"method": "r²SCAN", "program": "dft", "energy_above_hull_meV_per_atom": 44, "magnetic_order": "antiferromagnetic"}, "notes_on_the_results": {"notes": ["Every transition is moved up by 1.46 eV, which makes the least direct gap 2.31 eV, as in HSE06. That is also its band gap.", "The transition across r²SCAN's least direct gap is forbidden or nearly so: its Kane energy 2|p|²/m is under 0.01 eV. No transition at that point up to 3.0 eV higher has a mean Kane energy of 1 eV.", "Direct absorption that is under 1 per μm, but can still matter in a thick piece, begins at the least direct gap of 2.31 eV.", "Some polarisation reaches 1 per μm at 2.57 eV, and at 2.86 eV all of them do, a spread of 0.30 eV. The first polarisation lies at 28° from c and the last at 27° from a, 79° apart.", "Up to 9 eV, the mean ε₂, smoothed by 0.1 eV, has peaks of 2.1 at 3.1 eV, 1.7 at 4.4 eV, 3.9 at 5.9 eV and 4.2 at 7.2 eV.", "The mean index rises by 0.1249 from 656 to 486 nm, for an Abbe number of 7.5, which doesn't count, since the crystal absorbs at or near those wavelengths.", "Sunlight (AM1.5G) offers 8.8 mA/cm² above the band gap of 2.31 eV, of which a film 500 nm thick on a mirror, with no reflection at its front, absorbs 5.0. With only the radiative loss of a perfect absorber with that gap, a film's efficiency would be 9.1%. That is as uncertain as the absorption near the edge.", "The shift exceeds the gap that it corrects, so the strength of the absorption near the edge is uncertain. Where that absorption is strong, the index is uncertain too, even at long wavelengths. In a magnet one shift for all transitions is crude, and those within an ion's own shell, which colour many such crystals, are missing. With Tl, spin–orbit coupling could lower the edge by anything from almost nothing to about 1.2 eV, and no value from this spectrum is corrected for that. If p, d or f levels of Tl form a band edge, spin–orbit coupling mixes them, which can brighten a weak or forbidden transition, though not one that parity forbids, and can shrink the spread between polarisations.", "The remaining notes are on the crystal's structure and ground state.", "Without a U, the gap in r²SCAN of a compound with moments on an open d shell can be several times too narrow."]}, "run_times": {"this_property": ["HSE06 single point (16 atoms, 32 k-points, spin-polarised): 19 s on 16 vCPUs (AMD EPYC).", "r²SCAN single point with independent-particle optics (16 atoms, 192 k-points, 96-point k-mesh for the optics, 132 bands, k·p interpolation between the k-points, spin-polarised): 1.7 min on 16 vCPUs (Intel Xeon).", "r²SCAN single point with independent-particle optics (16 atoms, 192 k-points, 1 k-point for the optics, 31 empty bands, spin-polarised): 73 s on 16 vCPUs (Intel Xeon).", "Together these used 52 vCPU-minutes."]}}